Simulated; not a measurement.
{"formula": "MnPF", "space_group": "P-1", "property": "band gap and magnetic moments under pressure", "method": {"name": "r²SCAN, from cells of slightly less and more volume with the shape and atoms relaxed, at 0 K", "program": "dft", "known_error": "In our tests of r²SCAN on nine mostly stiff crystals without moments, the gap's dE/d ln V was on average 1.0 eV from the measured one and its dE/dP 7 meV per GPa, though a soft crystal's error per GPa can be many times that, and those tests say nothing of a magnet's slopes."}, "notes": ["The remaining notes are on the crystal's structure and ground state.", "r²SCAN can choose the wrong magnetic order, or give one to a crystal that really has none."], "caution": "Some of these results are doubtful; see the notes after them.", "values": {"gap_slope_with_pressure_meV_per_GPa": 5.4, "gap_slope_with_log_volume_eV": -0.31, "least_direct_gap_slope_with_log_volume_eV": -0.51, "log_moment_slope_with_log_volume": 0.31, "hydrostatic_bulk_modulus_GPa": 56.9}, "structure": {"cell": {"a": 3.79, "b": 4.452, "c": 6.075, "alpha": 101.01, "beta": 99.12, "gamma": 103.18}, "sites": [["Mn", "2i", 0.1751, 0.4382, 0.257], ["P", "2i", 0.2696, 0.9274, 0.0821], ["F", "2i", 0.2434, 0.3949, 0.6047]], "relaxed_in": "r²SCAN", "starting_structure": "a calculated one from the Alexandria database"}, "ground_state": {"method": "r²SCAN", "program": "dft", "energy_above_hull_meV_per_atom": 202, "band_gap_eV": 0.23, "magnetic_order": "antiferromagnetic"}, "notes_on_the_results": {"notes": ["With 1% less and more volume (steps of 0.01 in ln V), and the shape and atoms relaxed, in the same magnetic order, the pressure changes by +0.58 and −0.56 GPa, which is a bulk modulus of 56.9 GPa. Each 1% of volume changes a by 0.21%, b by 0.25% and c by 0.43%, and the angles too.", "The r²SCAN gap changes by +3 meV when squeezed and by −3 meV when stretched, so dE/d ln V is −0.31 eV and dE/dP is 5.4 meV per GPa.", "The least direct gap changes by +5 meV when squeezed and by −5 meV when stretched, so its dE/d ln V is −0.51 eV and its dE/dP is 9.0 meV per GPa.", "The integral of the spin density's size, which is 1.54 μB per atom, changes by −0.31% when squeezed and by +0.31% when stretched, so d ln m/d ln V is 0.31.", "A slope of under 1 eV in the volume is within the method's error, so even its sign is unsure.", "The remaining notes are on the crystal's structure and ground state.", "Without a U, the gap in r²SCAN of a compound with moments on an open d shell can be several times too narrow."]}, "run_times": {"this_property": ["r²SCAN relaxation in a fixed cell, 9 runs (6 atoms, 432 k-points, spin-polarised): from 19 s (1 step) to 42 s (5 steps) on 16 vCPUs, summing to 4.8 min.", "r²SCAN single point with band energies, 3 runs (6 atoms, 432 k-points, bands at 653 k-points, spin-polarised): 19 to 29 s each on 16 vCPUs (AMD EPYC), summing to 72 s.", "Together these used 95 vCPU-minutes."]}}